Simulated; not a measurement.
{"formula": "CaC2", "space_group": "I4/mmm", "property": "Seebeck coefficient against doping and temperature", "of": {"carriers": "electrons"}, "method": {"name": "Boltzmann equation at a constant relaxation time, on HSE06's bands with spin–orbit coupling, as our own script fitted them to its levels and r²SCAN's", "program": "The DFT code and BoltzTraP2 26.3.1", "known_error": "In our only tests with gaps over 1 eV in r²SCAN, on three oxides and TiCoSb, whose gaps reach 2.2 eV, it fell short of all 14 measured coefficients, typically by a third."}, "notes": ["BoltzTraP2 interpolated the bands from 203 k-points that symmetry leaves distinct, and misses further points near the edges by about 1 meV.", "Each mass is that of one parabolic band with as many electrons and the same conductivity or Seebeck coefficient.", "The values without an axis are for grains of all orientations side by side.", "While one sign of carrier conducts, the coefficient depends on how the relaxation time changes with energy, and not on its length. The second set of values has scattering in proportion to the density of states, which in doped crystals missed measurements by more, nearly always falling short, and sometimes had the wrong sign.", "The highest power factor is sought among the dopings of 10¹⁷ to 10²¹ per cm³ that give the coefficient the carriers' own sign, and leave the Fermi level within 0.5 eV of the gap.", "Doping only moves the Fermi level in the static crystal's bands, which is crude at 10²¹ per cm³. Phonon drag and polarons are left out, and whether the crystal can be so doped or so heated isn't calculated.", "The remaining notes are on the crystal's structure and ground state.", "The gap in r²SCAN is typically 20 to 30% too narrow, by our tests."], "structure": {"cell": {"a": 3.866, "c": 6.393}, "sites": [["Ca", "2a", 0, 0, 0], ["C", "4e", 0, 0, 0.4021]], "relaxed_in": "r²SCAN", "starting_structure": "a calculated one from the Materials Project"}, "values": {"net_doping_per_cm3": [1e+18, 1e+19, 1e+20, 1e+21], "seebeck_coefficient_microvolt_per_K": {"300 K": [-469, -274, -106, -25], "600 K": [-558, -361, -175, -50], "900 K": [-611, -414, -222, -74]}, "seebeck_coefficient_with_scattering_by_density_of_states_microvolt_per_K": {"300 K": [-421, -230, -76, -15], "600 K": [-512, -316, -136, -31], "900 K": [-564, -367, -180, -47]}, "seebeck_coefficient_by_axis_microvolt_per_K": {"a": {"300 K": [-469, -274, -106, -26], "600 K": [-559, -362, -176, -51], "900 K": [-612, -414, -223, -75]}, "c": {"300 K": [-469, -274, -105, -25], "600 K": [-558, -361, -175, -49], "900 K": [-611, -413, -221, -72]}}, "conductivity_over_relaxation_time_1e18_per_ohm_m_s": {"300 K": [0.064, 0.64, 6.3, 59], "600 K": [0.063, 0.63, 6.3, 59], "900 K": [0.062, 0.62, 6.2, 58]}, "conductivity_over_relaxation_time_by_axis_1e18_per_ohm_m_s": {"a": {"300 K": [0.052, 0.52, 5.2, 49], "600 K": [0.051, 0.51, 5.1, 49], "900 K": [0.051, 0.51, 5.1, 48]}, "c": {"300 K": [0.088, 0.88, 8.7, 80], "600 K": [0.086, 0.86, 8.6, 79], "900 K": [0.085, 0.85, 8.4, 79]}}, "fermi_level_above_the_conduction_band_bottom_eV": {"300 K": [-0.08, -0.01, 0.09, 0.42], "600 K": [-0.21, -0.08, 0.06, 0.42], "900 K": [-0.36, -0.18, 0.03, 0.41]}, "conductivity_mass_in_electron_masses": {"300 K": [0.44, 0.44, 0.45, 0.48], "600 K": [0.45, 0.45, 0.45, 0.48], "900 K": [0.45, 0.45, 0.46, 0.48]}, "seebeck_mass_in_electron_masses": {"300 K": [0.83, 0.83, 0.83, 0.84], "600 K": [0.83, 0.83, 0.83, 0.85], "900 K": [0.83, 0.83, 0.83, 0.85]}, "highest_power_factor_over_relaxation_time_1e10_W_per_m_K2_s": {"300 K": 7.2, "600 K": 20, "900 K": 37}, "doping_at_that_power_factor_per_cm3": {"300 K": 7e+19, "600 K": 2e+20, "900 K": 3e+20}, "seebeck_coefficient_at_that_power_factor_microvolt_per_K": {"300 K": -129, "600 K": -130, "900 K": -133}, "gap_of_these_bands_eV": 2.61}, "ground_state": {"method": "r²SCAN", "program": "dft", "energy_above_hull_meV_per_atom": 94, "magnetic_order": "none"}, "notes_on_the_results": {"notes": ["The bands are r²SCAN's, corrected by a fit to HSE06's own levels at 66 k-points. Near the edges the fit misses a point that is left out of it by about 2 meV, on average.", "The bands have a gap of 2.61 eV, against a gap of 1.66 eV in r²SCAN with spin–orbit coupling.", "Within 0.3 eV of their bottom, the conduction bands have minima at the zone-boundary point k = (0.5, 0.5, 0) (2 valleys). Here k is in the reciprocal axes of the conventional cell. Valleys with a barrier of under 15 meV between them count as one."]}, "run_times": {"this_property": ["r²SCAN+SOC single point with band energies, 3 runs (3 atoms, 200 k-points): from 6 s (bands at 18 k-points) to 10 s (bands at 109 k-points) on 4 vCPUs (AMD EPYC), summing to 26 s.", "r²SCAN+SOC single point with band energies (3 atoms, 200 k-points, bands at 50 k-points): 6 s on 4 vCPUs (AMD EPYC).", "Gaussian-process model of a hybrid's correction to the bands, 3 runs: 1 s each on 4 vCPUs (Intel Xeon), summing to 3 s.", "HSE06+SOC single point with band energies, 2 runs (3 atoms, 5×5×5 k-mesh, light settings): 11 s (bands at 20 k-points) and 12 s (bands at 28 k-points) on 16 vCPUs (AMD EPYC).", "BoltzTraP2, band interpolation and Boltzmann transport (3 atoms, 4 bands, 203 irreducible k-points): 9 s on 4 vCPUs (Intel Xeon).", "BoltzTraP2, band interpolation and search for valleys (3 atoms, 4 bands, 203 irreducible k-points): 5 s on 4 vCPUs (Intel Xeon).", "Together these used 9.4 vCPU-minutes."]}}